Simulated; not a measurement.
{"formula": "Re2TeSe2S", "space_group": "P-1", "property": "orbital make-up of the electronic states", "method": {"name": "r²SCAN+rVV10, with Löwdin's projections of the states", "program": "our DFT code", "known_error": "In our tests on 61 crystals, our DFT code and VASP agreed within 0.05 eV on a centre and 1 point on a share nine times in ten, but another choice of orbitals often changes a share by 10 to 60% of itself, and typically moves a centre by 0.1 eV, or by 0.3 for an early metal's d and 0.7 for a metal's p."}, "notes": ["Our DFT code projects the states on free atoms' orbitals, made orthogonal by Löwdin's method, and our own script averages over energy, so counts and shares are approximate.", "A shell's centre is the mean energy of the middle 80% of its filled states, over all its element's atoms, and its marks are the means around their 10% and 90% points. Its count includes its share of the bonds, so a formally empty shell has one too.", "The shares of the highest filled and the lowest empty state are means over any states that are degenerate with them. Those within 0.3 eV can differ, since a flatter band nearby can outweigh that state.", "The rest of the states lies in shells that aren't named, such as most elements' outer s, or in no orbital, as between the atoms. Most metals' empty p shells aren't projected on, so their neighbours' counts and shares take in part of that weight.", "These states are calculated without spin–orbit coupling, which would split Re 5d, Se 4p and Te 5p.", "The remaining notes are on the crystal's structure and ground state.", "Without spin–orbit coupling, a narrow gap in r²SCAN+rVV10 of a compound of Sb, Te, Hg or Tl can be too wide as well as too narrow."], "structure": {"cell": {"a": 6.646, "b": 6.808, "c": 6.765, "alpha": 90.18, "beta": 103.54, "gamma": 118.37}, "sites": [["Re", "2i", 0.0105, 0.2053, 0.0039], ["Re", "2i", 0.4311, 0.1752, 0.0106], ["Te", "2i", 0.2827, 0.4027, 0.7529], ["Se", "2i", 0.2361, 0.8574, 0.7406], ["Se", "2i", 0.2433, 0.6239, 0.1856], ["S", "2i", 0.2239, 0.0927, 0.2615]], "relaxed_in": "r²SCAN+rVV10", "starting_structure": "a calculated one from the Open Quantum Materials Database"}, "values": {"filled_shells": {"Re 5d": {"electrons_per_atom": 5.7, "centre_eV": -3.13, "lower_mark_eV": -6.1, "upper_mark_eV": -0.8}, "Te 5s": {"electrons_per_atom": 1.8, "centre_eV": -11.39, "lower_mark_eV": -12.3, "upper_mark_eV": -6.4}, "Te 5p": {"electrons_per_atom": 4.0, "centre_eV": -3.2, "lower_mark_eV": -6.1, "upper_mark_eV": -0.9}, "Se 4p": {"electrons_per_atom": 4.3, "centre_eV": -3.54, "lower_mark_eV": -6.2, "upper_mark_eV": -1.0}, "S 3p": {"electrons_per_atom": 4.2, "centre_eV": -4.61, "lower_mark_eV": -6.6, "upper_mark_eV": -1.7}}, "shares_within_0.3_eV_of_the_valence_band_top_percent": {"Re 5d": 39, "Se 4p": 29, "Te 5p": 22, "S 3p": 6, "the rest": 4}, "shares_within_0.3_eV_of_the_conduction_band_bottom_percent": {"Re 5d": 61, "Se 4p": 18, "Te 5p": 12, "S 3p": 3, "the rest": 6}, "shares_of_the_highest_filled_state_percent": {"Se 4p": 44, "Te 5p": 35, "Re 5d": 12, "S 3p": 6, "the rest": 2}, "shares_of_the_lowest_empty_state_percent": {"Re 5d": 62, "Se 4p": 24, "Te 5p": 8, "S 3p": 1, "the rest": 6}}, "ground_state": {"method": "r²SCAN+rVV10", "program": "our DFT code", "energy_above_hull_meV_per_atom": 25, "magnetic_order": "none"}, "notes_on_the_results": {"notes": ["Energies are from the valence-band top, and states are counted down to −12 eV, or −17 for Te 5s, Te 5p, Se 4p and S 3p. A shell may have gaps between its marks, so its centre is a mean and needn't be a level. Weight in a distant band can pull a mark far out, and the centre too."]}, "run_times": {"this_property": ["Our DFT code, r²SCAN+rVV10 single point with density of states (12 atoms, 5×5×5 k-mesh, 900-point k-mesh for the density of states): 95 s on 16 vCPUs (Intel Xeon)."]}}